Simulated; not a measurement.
{"formula": "Ba5Re3O15F", "space_group": "P6_3cm", "property": "band gap under pressure", "method": {"name": "r²SCAN, from cells of slightly less and more volume with the shape and atoms relaxed, at 0 K", "program": "dft", "known_error": "In our tests of r²SCAN on nine mostly stiff crystals without moments, the gap's dE/d ln V was on average 1.0 eV from the measured one and its dE/dP 7 meV per GPa, though a soft crystal's error per GPa can be many times that."}, "notes": ["The slopes leave out spin–orbit coupling, which can change them.", "The remaining notes are on the crystal's structure and ground state.", "The gap in r²SCAN is typically 20 to 30% too narrow, by our tests."], "caution": "Some of these results are doubtful; see the notes after them.", "structure": {"cell": {"a": 10.823, "c": 7.925}, "sites": [["Ba", "4b", "1/3", "2/3", 0], ["Ba", "6c", 0.255, 0, 0.2382], ["Re", "6c", 0.389, 0, 0.7946], ["O", "6c", 0.2899, 0, 0.6212], ["O", "12d", 0.132, 0.5558, 0.2544], ["O", "12d", 0.1324, 0.3867, 0.9355], ["F", "2a", 0, 0, 0.261]], "relaxed_in": "r²SCAN", "starting_structure": "a calculated one from the Open Quantum Materials Database"}, "values": {"gap_slope_with_pressure_meV_per_GPa": 12.4, "gap_slope_with_log_volume_eV": -0.76, "least_direct_gap_slope_with_log_volume_eV": -0.76, "hydrostatic_bulk_modulus_GPa": 61.1}, "ground_state": {"method": "r²SCAN", "program": "dft", "energy_above_hull_meV_per_atom": 0, "band_gap_eV": 3.01, "band_gap_with_spin_orbit_eV": 2.98, "magnetic_order": "none"}, "notes_on_the_results": {"notes": ["With 2% less and more volume (steps of 0.02 in ln V), and the shape and atoms relaxed, the pressure changes by +1.30 and −1.15 GPa, which is a bulk modulus of 61.1 GPa. Each 1% of volume changes a by 0.25% and c by 0.51%.", "The r²SCAN gap changes by +16 meV when squeezed and by −14 meV when stretched, so dE/d ln V is −0.76 eV and dE/dP is 12.4 meV per GPa.", "The least direct gap changes by +16 meV when squeezed and by −15 meV when stretched, so its dE/d ln V is −0.76 eV and its dE/dP is 12.5 meV per GPa.", "A slope of under 1 eV in the volume is within the method's error, so even its sign is unsure."]}, "run_times": {"this_property": ["r²SCAN relaxation in a fixed cell, 7 runs (48 atoms, 80 k-points): from 38 s (3 steps) to 67 s (6 steps) on 16 vCPUs (AMD EPYC), summing to 5.8 min.", "r²SCAN single point with band energies, 3 runs (48 atoms, 3×3×3 k-mesh, bands at 20 k-points): 28 to 32 s each on 16 vCPUs (AMD EPYC), summing to 88 s.", "Together these used 1.9 vCPU-hours."]}}